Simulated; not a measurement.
{"formula": "C24H24I6N12O2", "space_group": "P-1", "property": "Bader charges", "method": {"name": "r²SCAN+rVV10, with Bader's analysis of the density", "program": "our DFT code", "known_error": "In our tests on over 100 crystals, our DFT code's and VASP's mean charges of an element differed by 0.01 e in the median, and by about 0.3 e at most, in perchlorates, where our DFT code's match a calculation with all the electrons."}, "notes": ["Sites are numbered by element in the order of the structure's list, and are given only where an element's atoms differ by 0.05 e or more.", "A Bader charge is not an oxidation state: in a salt it's usually smaller, and in an alloy it also counts how the atoms share the space.", "Our own script averages the atoms' charges, and gives any maximum of the density on a bond between two like atoms of a non-metal or metalloid to those atoms.", "The values leave out spin–orbit coupling.", "The remaining notes are on the crystal's structure and ground state.", "With spin–orbit coupling a gap in r²SCAN+rVV10 is usually too narrow, so it needn't be nearer the real one than the gap without."], "caution": "The crystal's structure or ground state is in some doubt; see the notes after the results.", "values": {"mean_charges_e": {"C": 0.58, "H": 0.24, "O": -1.27, "N": -1.3, "I": -0.25}, "charges_of_unlike_sites_e": {"C1": 0.56, "C2": 1.19, "C3": 0.0, "C4": -0.01, "C5": 0.55, "C6": 0.57, "C7": 0.57, "C8": 0.0, "C9": 0.55, "C10": 0.6, "C11": 1.19, "C12": 1.19, "H1": 0.09, "H2": 0.11, "H3": 0.1, "H4": 0.11, "H5": 0.1, "H6": 0.11, "H7": 0.09, "H8": 0.11, "H9": 0.65, "H10": 0.08, "H11": 0.65, "H12": 0.65, "N1": -1.33, "N2": -1.27, "N3": -1.33, "N4": -1.28, "N5": -1.32, "N6": -1.26, "I1": 0.0, "I2": -0.02, "I3": -0.37, "I4": -0.37}, "mean_basin_volumes_Å3": {"C": 9.4, "H": 5.3, "O": 16.9, "N": 15.2, "I": 49.5}}, "structure": {"cell": {"a": 8.12, "b": 9.463, "c": 12.243, "alpha": 73.17, "beta": 79.76, "gamma": 78.25}, "sites": [["C", "2i", 0.0076, 0.1248, 0.6922], ["C", "2i", 0.04, 0.0265, 0.5388], ["C", "2i", 0.1815, 0.1167, 0.683], ["C", "2i", 0.2173, 0.3038, 0.0466], ["C", "2i", 0.2582, 0.1793, 0.1358], ["C", "2i", 0.277, 0.0641, 0.5929], ["C", "2i", 0.2931, 0.2965, 0.9371], ["C", "2i", 0.4059, 0.4206, 0.2651], ["C", "2i", 0.4062, 0.5658, 0.2669], ["C", "2i", 0.4416, 0.3099, 0.3644], ["C", "2i", 0.4373, 0.0655, 0.0095], ["C", "2i", 0.4787, 0.4824, 0.4493], ["H", "2i", 0.0778, 0.8305, 0.2425], ["H", "2i", 0.1294, 0.4006, 0.0619], ["H", "2i", 0.2015, 0.1741, 0.224], ["H", "2i", 0.2392, 0.1521, 0.7417], ["H", "2i", 0.2644, 0.3883, 0.8622], ["H", "2i", 0.4134, 0.06, 0.5781], ["H", "2i", 0.3772, 0.3963, 0.1902], ["H", "2i", 0.3766, 0.6601, 0.1939], ["H", "2i", 0.2655, 0.9041, 0.3562], ["H", "2i", 0.4403, 0.1932, 0.3705], ["H", "2i", 0.4263, 0.7652, 0.3419], ["H", "2i", 0.6002, 0.0663, 0.7648], ["O", "2i", 0.3918, 0.8825, 0.3222], ["N", "2i", 0.0634, 0.9219, 0.3784], ["N", "2i", 0.2072, 0.0201, 0.5201], ["N", "2i", 0.368, 0.0605, 0.1177], ["N", "2i", 0.4024, 0.1778, 0.9178], ["N", "2i", 0.4447, 0.597, 0.3578], ["N", "2i", 0.4762, 0.34, 0.4567], ["I", "1a", 0, 0, 0], ["I", "1g", 0, 0.5, 0.5], ["I", "2i", 0.0798, 0.6054, 0.6848], ["I", "2i", 0.2369, 0.7419, 0.9466]], "relaxed_in": "r²SCAN+rVV10", "starting_structure": "a measured one from the Crystallography Open Database"}, "ground_state": {"method": "r²SCAN+rVV10", "program": "our DFT code", "energy_above_hull_meV_per_atom": 254, "magnetic_order": "none"}, "notes_on_the_results": {"notes": ["The remaining notes are on the crystal's structure and ground state.", "The crystal's relaxation moved far from the starting structure.", "Its cell's a ends 9% shorter than in the measured structure from which it began. The calculation leaves out thermal and zero-point expansion.", "The ground state's band edges weren't searched for again with spin–orbit coupling, so its gap with that may be too wide.", "In our tests on crystals of molecules, so narrow a gap in r²SCAN+rVV10 was typically 25 to 40% narrower than HSE06's, which may itself be too narrow."]}, "run_times": {"this_property": ["Our DFT code, r²SCAN+rVV10 single point with Bader charges (68 atoms, 60 k-points): 87 s on 16 vCPUs (Intel Xeon)."]}}